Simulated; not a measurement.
{"formula": "Cr2N", "space_group": "P-31m", "property": "lattice thermal conductivity", "of": {"temperature_K": 300}, "method": {"name": "the phonons' Boltzmann equation with three-phonon, four-phonon and isotope scattering but none by electrons or spins, and wave-like tunnelling between branches, on forces from r²SCAN", "program": "The DFT code, phono3py 4.13 and FourPhonon 1.3, with our own scripts for the force constants", "known_error": "In our test on six metals, against the lattice's part in published calculations that have the electrons' scattering, three came within 15% and three were about 2 to 4 times too high, and four carbides and nitrides that we checked for their high values were 4 to 9 times too high."}, "notes": ["The conductivity is a mean over directions, for the perfect lattice as it is at 0 K, whether or not that survives to this temperature.", "The force constants were fitted to the forces in 50 randomly displaced supercells, without the long-range forces of Born charges, which need a gap.", "In r²SCAN the crystal has no gap, or one of under 0.1 eV. Heat that electrons carry, which is most of a good metal's, is left out, and so is their scattering of phonons. In our test, InAs, InSb and black phosphorus, whose calculated gaps are under 0.1 eV, came within 13% of their measured conductivities. Cu, TiC and θ-TaN came within 15% of the lattice's part in published calculations that have that scattering, but W was 4 times as high. Al was about 2 to 3.5 times as high as published even without it.", "The strongest bonds set the cubic forces' share, which says little of a loosely held atom.", "The carriers' medians are weighted by the heat that each mode carries, and that of the free path needn't be the product of the other two. These medians follow whichever modes still carry the heat, so more scattering can raise them.", "Branches are counted from the lowest at each wavevector.", "The phonons' mesh has 1,331 wavevectors, and a listed mode's share of the heat is that of all its equivalent wavevectors together. The modes nearest Γ also stand for the longer waves that the mesh misses, so their shares, and those of the lowest frequencies, depend on the mesh. The four-phonon rates are sampled at random, so the lifetime and share of a mode that is scattered mostly that way can be far off.", "Tunnelling between branches is in the conductivity, and is left out of the shares of the heat and of the medians. Tunnelling isn't calculated again for any figure in grains, with one isotope or without four-phonon scattering.", "The grains' walls are taken to scatter every phonon.", "The heat capacity and the diffusivity too are the vibrations' alone.", "The supercells' electrons are smeared by 0.2 eV, which weakens any anomaly that comes from the Fermi surface.", "Wavevectors q are in the reciprocal axes of the conventional cell.", "The remaining notes are on the crystal's structure and ground state.", "A real form can lie above another if it is made at high pressure or temperature. DFT can also misrank two forms, as r²SCAN puts rutile above anatase, and hcp Co above bcc.", "r²SCAN can give a metal moments that are too large, or that the real one lacks, and can choose the wrong order.", "r²SCAN puts the magnetic metals Cr, Fe and Co too low in energy beside many of their compounds, so this crystal's energy above the hull may be too high."], "caution": "Some of these results are doubtful; see the notes after them.", "structure": {"cell": {"a": 4.852, "c": 4.534}, "sites": [["Cr", "6k", 0.3352, 0, 0.2455], ["N", "1a", 0, 0, 0], ["N", "2d", "1/3", "2/3", 0.5]], "relaxed_in": "r²SCAN", "starting_structure": "a measured one from the Crystallography Open Database"}, "values": {"conductivity_W_per_m_K": 28, "conductivity_by_axis_W_per_m_K": {"a": 26, "b": 26, "c": 31}, "isotopically_pure_conductivity_W_per_m_K": 29, "conductivity_in_100_nm_grains_W_per_m_K": 16, "lattice_thermal_diffusivity_mm2_per_s": 8.7, "isochoric_heat_capacity_MJ_per_m3_K": 3.18, "heat_carriers": {"median_free_path_nm": 66, "median_speed_km_per_s": 3.8, "median_lifetime_ps": 18, "percent_of_heat_capacity_that_carries_half_the_heat": 2.5}, "frequency_below_which_heat_is_carried_cm-1": {"50%": 125, "90%": 211}, "percent_of_heat_by_frequency_cm-1": {"0 to 50": 7, "50 to 75": 9, "75 to 100": 16, "100 to 125": 18, "125 to 150": 22, "150 to 175": 11, "175 to 200": 6, "200 to 225": 4, "225 to 250": 3, "over 250": 4}, "percent_of_heat_by_branch": {"1": 30, "2": 24, "3": 30, "4": 3, "5": 2, "6": 1, "7 to 27": 11}, "modes_that_carry_the_most_heat": [{"branch": 3, "at": "q = (1/11, 0, 1/11)", "equivalent_wavevectors": 12, "frequency_cm-1": 76, "speed_km_per_s": 7.3, "lifetime_ps": 28, "percent_of_heat": 3.3}, {"branch": 3, "at": "q = (1/11, 0, 0)", "equivalent_wavevectors": 6, "frequency_cm-1": 50, "speed_km_per_s": 6.9, "lifetime_ps": 37, "percent_of_heat": 2.3}, {"branch": 3, "at": "q = (0, 0, 1/11)", "equivalent_wavevectors": 2, "frequency_cm-1": 49, "speed_km_per_s": 7.3, "lifetime_ps": 87, "percent_of_heat": 2.0}, {"branch": 3, "at": "q = (1/11, 0, 2/11)", "equivalent_wavevectors": 12, "frequency_cm-1": 111, "speed_km_per_s": 6.3, "lifetime_ps": 25, "percent_of_heat": 1.8}, {"branch": 1, "at": "q = (1/11, 0, 1/11)", "equivalent_wavevectors": 12, "frequency_cm-1": 33, "speed_km_per_s": 3.6, "lifetime_ps": 50, "percent_of_heat": 1.5}, {"branch": 3, "at": "q = (2/11, 0, 1/11)", "equivalent_wavevectors": 12, "frequency_cm-1": 114, "speed_km_per_s": 6.3, "lifetime_ps": 22, "percent_of_heat": 1.4}, {"branch": 3, "at": "q = (1/11, 1/11, 0)", "equivalent_wavevectors": 6, "frequency_cm-1": 86, "speed_km_per_s": 6.7, "lifetime_ps": 31, "percent_of_heat": 1.3}, {"branch": 1, "at": "q = (1/11, 0, 0)", "equivalent_wavevectors": 6, "frequency_cm-1": 30, "speed_km_per_s": 4.2, "lifetime_ps": 59, "percent_of_heat": 1.3}], "heat_capacity_weighted_anharmonic_linewidth_percent_of_frequency": 0.38, "cubic_forces_at_classical_thermal_displacements_percent_of_harmonic": 18, "four_phonon_percent_of_heat_carrying_phonons_scattering": 16, "tunnelling_percent_of_conductivity": 1}, "measured": ["Measured: thermal conductivity 21.7 W/(m K) (293 K, zero porosity).", "Measured: thermal conductivity 21.71 W/(m K) (298 K).", "Measured: thermal conductivity 22 W/(m K) (294 K, approximate).", "Measured: thermal conductivity 22 W/(m K) (294 K, approximate value).", "Measured: thermal conductivity 21.7 W/(m K) (293 K)."], "ground_state": {"method": "r²SCAN", "program": "dft", "energy_above_hull_meV_per_atom": 138, "magnetic_order": "antiferromagnetic"}, "notes_on_the_results": {"notes": ["Its phonons live so long that scattering by electrons, which is left out, may well dominate. So the conductivity may be several times too high, and fall too fast with temperature.", "The forces are those of its antiferromagnetic order at 0 K. Its spins then have less symmetry than the crystal, so the fit averages the force constants over their domains, and misses the harmonic forces by 12.9%. Heat that the spins carry is left out, and so is their scattering of phonons.", "The conductivity would be 22% higher without four-phonon scattering, and 2% higher in the relaxation-time approximation.", "Our own correction for the longest sound waves, which phono3py's mesh samples poorly, gives 6% of the conductivity.", "A separate calculation of its harmonic spectrum, by frozen waves, found no imaginary mode at its own wavevectors.", "The remaining notes are on the crystal's structure and ground state.", "Another structure of this formula, one built by analogy with a form of Mn₂N, in space group Pbcn, lies 11 meV per atom below the crystal.", "In its magnetic order, a distortion strains the crystal by up to 1.1% and shifts atoms by up to 0.08 Å, which is averaged out in the structure that is given."]}, "run_times": {"this_property": ["Drawing of randomly displaced supercells: 1 s on 4 vCPUs (Intel Xeon).", "r²SCAN single point, 54 runs (spin-polarised): from 3.0 min (54 atoms, 36 k-points) to 46 min (90 atoms, 36 k-points) on 16 vCPUs, summing to 13 h.", "r²SCAN single point, 2 runs (90 atoms, 4×4×4 k-mesh, spin-polarised): 21 min each on 32 vCPUs (AMD EPYC).", "phono3py and FourPhonon, phonon Boltzmann transport with three-phonon scattering and randomly sampled four-phonon processes, after a fit of force constants to given forces (9 atoms, 1,331 three-phonon q-points): 4.3 min on 16 vCPUs (AMD EPYC).", "Together these used 234 vCPU-hours."]}}